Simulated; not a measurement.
{"formula": "MgPTe3", "space_group": "C2/m", "property": "band gap under pressure", "method": {"name": "r²SCAN+rVV10, from cells of slightly less and more volume with the shape and atoms relaxed, at 0 K", "program": "our DFT code", "known_error": "In our tests of r²SCAN on nine mostly stiff crystals without moments, the gap's dE/d ln V was on average 1.0 eV from the measured one and its dE/dP 7 meV per GPa, though a soft crystal's error per GPa can be many times that."}, "notes": ["Its molecules, chains or layers are only weakly bound to one another, so the modulus, and any slope per GPa, is rough.", "The slopes leave out spin–orbit coupling, which can change them.", "The remaining notes are on the crystal's structure and ground state.", "Without spin–orbit coupling, a narrow gap in r²SCAN+rVV10 of a compound of Sb, Te, Hg or Tl can be too wide as well as too narrow."], "structure": {"cell": {"a": 6.957, "b": 12.052, "c": 7.622, "beta": 107.27}, "sites": [["Mg", "4g", 0, 0.1668, 0], ["P", "4i", 0.4499, 0, 0.8452], ["Te", "4i", 0.2465, 0, 0.2532], ["Te", "8j", 0.2501, 0.3322, 0.2536]], "relaxed_in": "r²SCAN+rVV10", "starting_structure": "a guess, made by putting other elements into another crystal's structure, and relaxing or resizing it with learned potentials"}, "values": {"gap_slope_with_pressure_meV_per_GPa": -91.7, "gap_slope_with_log_volume_eV": 1.89, "least_direct_gap_slope_with_log_volume_eV": 1.28, "hydrostatic_bulk_modulus_GPa": 20.6}, "ground_state": {"method": "r²SCAN+rVV10", "program": "our DFT code", "energy_above_hull_meV_per_atom": 52, "band_gap_eV": 1.05, "band_gap_with_spin_orbit_eV": 1.01, "magnetic_order": "none"}, "repeats": [{"of": "a calculation under pressure", "report": ["This is VASP's calculation of the response to pressure, in r²SCAN+rVV10, after the crystal was relaxed again.", "Under pressure: with 2% less and more volume (steps of 0.02 in ln V), and the shape and atoms relaxed, the pressure changes by +0.45 and −0.37 GPa, which is a bulk modulus of 20.4 GPa.", "The r²SCAN+rVV10 gap changes by −38 meV when squeezed and by +37 meV when stretched, so dE/d ln V is 1.89 eV and dE/dP is −93.0 meV per GPa.", "The least direct gap changes by −25 meV when squeezed and by +25 meV when stretched, so its dE/d ln V is 1.27 eV and its dE/dP is −62.3 meV per GPa.", "To allow for noise, this repeat takes a kink 1.5 times as large as a first run would. It may leave a strained cell's shape less fully relaxed, and doesn't refine its search for the band edges."], "run_times": {"this_calculation": ["The learned potential PET-OMat, finite-difference Hessian to precondition DFT's relaxation, 4 runs (10 atoms): 8 to 9 s each on 4 vCPUs (AMD EPYC), summing to 35 s."]}}], "notes_on_the_results": {"notes": ["With 2% less and more volume (steps of 0.02 in ln V), and the shape and atoms relaxed, the pressure changes by +0.45 and −0.37 GPa, which is a bulk modulus of 20.6 GPa. Each 1% of volume changes a by 0.19%, b by 0.18% and c by 0.58%, and the angles too.", "The r²SCAN+rVV10 gap changes by −38 meV when squeezed and by +37 meV when stretched, so dE/d ln V is 1.89 eV and dE/dP is −91.7 meV per GPa.", "The least direct gap changes by −26 meV when squeezed and by +26 meV when stretched, so its dE/d ln V is 1.28 eV and its dE/dP is −62.0 meV per GPa."]}, "run_times": {"this_property": ["Our DFT code, r²SCAN+rVV10 relaxation in a fixed cell, 9 runs (10 atoms, 135 k-points): from 11 s (3 steps) to 24 s (6 steps) on 16 vCPUs (AMD EPYC), summing to 2.5 min.", "Our DFT code, r²SCAN+rVV10 single point with band energies, 3 runs (10 atoms): from 6 s (40 k-points, bands at 49 k-points) to 9 s (30 k-points, bands at 61 k-points) on 16 vCPUs (AMD EPYC), summing to 23 s.", "Together these used 46 vCPU-minutes."]}}